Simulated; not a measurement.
{"material": "amorphous Si₅₀B₄₅P₅ oxide", "nominal_atomic_percent": {"B": 16.07, "O": 64.29, "P": 1.79, "Si": 17.86}, "how_its_cells_were_made": "The learned potential PET-MAD-S 1.6 cooled 6 melts of about 101 atoms (starting temperature 4000 to 4500 K) at 110 to 120 K/ps, with its pressure corrected to DFT's, to 45% of their starting temperature, and then to 300 K in a few ps. VASP, in r²SCAN+rVV10 without spin, then relaxed each glass's atoms and volume at 0 K. Springs kept the hot anions from pairing. So fast a quench leaves more disorder than a real glass has, and the composition may really crystallise or unmix.", "cell": "Number 3 of 6. One cell's values scatter about the glass's.", "atoms_in_the_cell": {"B": 16, "O": 65, "P": 2, "Si": 18}, "structure": {"method": "A learned potential's quench, last relaxed in r²SCAN+rVV10 by our DFT code.", "cubic_cell_side_angstrom": 11.178, "positions_angstrom": {"B": [[1.63, 0.85, 7.02], [8.14, 8.56, 2.07], [4.0, 4.71, 10.12], [1.95, 2.27, 9.03], [3.71, 10.04, 2.52], [8.65, 0.62, 5.24], [4.51, 1.23, 2.2], [0.22, 6.24, 4.48], [9.32, 6.81, 1.13], [0.34, 4.07, 9.22], [7.18, 7.98, 7.04], [10.03, 1.2, 9.67], [1.45, 9.61, 3.48], [9.2, 4.93, 9.43], [2.66, 6.48, 11.15], [4.64, 8.72, 9.7]], "O": [[1.17, 10.45, 4.49], [0.14, 5.35, 3.42], [8.07, 4.82, 5.96], [1.76, 6.76, 10.15], [8.04, 4.72, 8.64], [9.21, 6.28, 9.96], [0.42, 0.34, 6.67], [4.71, 0.5, 7.63], [0.44, 3.99, 10.65], [2.59, 2.29, 10.23], [9.16, 9.46, 2.06], [3.97, 3.01, 7.3], [8.56, 0.48, 6.61], [3.5, 8.05, 5.92], [5.43, 9.75, 9.33], [7.29, 5.92, 3.63], [5.07, 9.84, 5.06], [2.63, 1.09, 6.12], [2.94, 7.41, 0.94], [3.46, 8.49, 9.04], [9.08, 3.99, 3.71], [10.49, 9.23, 5.92], [5.07, 1.66, 5.29], [0.93, 9.08, 9.14], [8.13, 7.51, 1.16], [9.83, 0.26, 4.65], [0.04, 9.88, 0.35], [4.78, 3.61, 10.33], [3.4, 5.42, 6.32], [1.28, 3.38, 8.53], [10.52, 11.18, 9.38], [2.72, 9.31, 3.11], [4.05, 2.07, 1.22], [8.09, 8.02, 6.0], [5.06, 7.93, 10.74], [7.55, 7.77, 8.34], [4.59, 9.38, 1.71], [10.0, 7.3, 7.62], [9.13, 3.96, 10.68], [5.35, 7.35, 4.51], [3.37, 5.31, 11.17], [10.43, 4.62, 8.69], [5.39, 6.86, 1.97], [3.71, 0.21, 2.61], [9.53, 8.84, 9.75], [10.23, 6.78, 4.97], [5.84, 4.87, 7.2], [10.54, 3.38, 1.62], [0.43, 8.98, 2.83], [6.56, 3.48, 4.25], [1.45, 6.57, 4.99], [7.63, 1.09, 4.49], [7.08, 0.46, 8.77], [4.93, 0.97, 10.22], [5.71, 1.48, 2.77], [5.82, 8.13, 6.82], [3.83, 5.19, 8.85], [7.19, 8.54, 3.04], [7.25, 2.65, 7.25], [9.3, 5.54, 1.61], [1.88, 1.11, 8.35], [1.75, 7.14, 7.55], [9.23, 1.87, 8.81], [10.52, 7.45, 1.05], [10.41, 1.8, 10.9]], "P": [[4.96, 8.47, 5.53], [10.36, 3.32, 0.09]], "Si": [[1.98, 7.86, 8.98], [4.1, 2.21, 10.81], [5.51, 0.13, 8.97], [6.34, 7.15, 3.24], [8.02, 1.36, 7.85], [4.13, 1.56, 6.57], [2.51, 6.77, 6.19], [7.73, 4.57, 4.4], [6.25, 1.89, 4.23], [9.72, 7.83, 6.12], [10.87, 9.71, 9.95], [9.06, 7.52, 8.94], [4.5, 7.88, 1.08], [10.09, 4.63, 2.64], [7.34, 4.27, 7.31], [10.65, 8.98, 1.56], [4.27, 4.6, 7.41], [11.04, 10.66, 5.42]]}}, "density": {"method": "The volume that VASP's r²SCAN+rVV10 gave after the learned potential's quench.", "known_error": "It was 4% from the measured density (root mean square) in 45 oxide glasses and dense films.", "g_per_cm3": 2.12}, "thermal_conductivity": {"method": "Calculated by the harmonic theory of Allen and Feldman, in r²SCAN+rVV10 without spin, by our plane-wave PAW DFT code. That relaxed the cell's atoms again at its volume, to 0.003 eV/Å, and found its force constants by perturbation theory, at 500 eV and Γ. They were interpolated to 4×4×4 wavevectors, with the long-ranged forces of the Born charges. A mode's diffusivity sums its couplings to the others by the heat flux, and we gave that sum's delta function a Gaussian's standard deviation of 1.7 meV, which is four spacings of the lower half of the modes. The modes have Bose–Einstein statistics, and the structure is frozen at every temperature. Anharmonicity, the long free paths of sound waves, any electrons' heat and a film's interfaces are left out.", "known_error": "It usually reads low, and it failed its check on films. For about 55 bulk oxide glasses at room temperature, it gave a median 0.8 of the measured value, and 0.65 to 1.1 for eight in ten. About a quarter of those were measured as diffusivities, which we multiplied by our own heat capacities. For 19 oxide and nitride films the median was 0.8 too, but that range was 0.5 to 1.6, and it predicted the changes between one laboratory's films no better than assuming none. In–Zn and In–Ga–Zn oxides read 0.45 to 0.75, and no oxide of Hf or Zr could be checked. Other temperatures are nearly unchecked, and the cold values can be much lower still, as Si₃N₄'s was at 100 K.", "at_300_k_w_per_m_k": 0.74, "along_x_y_and_z_at_300_k_w_per_m_k": [0.826, 0.642, 0.752], "by_temperature_w_per_m_k": {"100 K": 0.377, "150 K": 0.513, "200 K": 0.61, "250 K": 0.683, "300 K": 0.74, "400 K": 0.823, "500 K": 0.879, "600 K": 0.919}}, "dielectric_response": {"method": "Perturbation theory in r²SCAN+rVV10 by our DFT code, on a shifted 2×2×2 mesh, with the ions' part from the harmonic modes at Γ. One soft mode can dominate that part in a cell.", "known_error": "These weren't themselves checked against measurements. In 356 oxide cells both constants were a median 2% above those of a method in VASP, whose static constant erred by about 25% against measured oxides. That one was 1.6 to 1.8 times too high for five of nine films with much La or Zr, and only 0.4 to 0.6 of the four highest measured constants, those of Nb₂O₅, SrTa₂O₆, LaLuO₃ and a bismuth borate.", "electronic_dielectric_constant": 2.16, "static_dielectric_constant": 3.73, "mean_born_charges_e": {"B": 2.24, "O": -1.57, "P": 3.44, "Si": 3.28}}, "run_times": ["r²SCAN+rVV10 relaxation, perturbation theory with a field and Allen–Feldman sums in our DFT code (101 atoms): 391 s on 16 vCPUs (AMD EPYC)."]}